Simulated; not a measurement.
{"defect": "Al in place of Si", "place": "2.0 Å into the Si from interface 1, the (001) interface of Si₀.₇₅Ge₀.₂₅ under Si", "stack": "Si₀.₇₅Ge₀.₂₅ on Si(001)", "series": ["an impurity on one Si site of Si (at atom Si140) in a stack of Si₀.₇₅Ge₀.₂₅ on Si(001), by its element"], "model": "The clean cell has 240 atoms and is 12.2 × 12.2 Å in the plane. It repeats 17 Å of Si₀.₇₅Ge₀.₂₅ and 16 Å of Si, with no vacuum. The cell is a coherent (001) superlattice of 17 Å of Si₀.₇₅Ge₀.₂₅ and 16 Å of Si, with Si's r²SCAN lattice constant in the plane (a = 5.444 Å). The Si₀.₇₅Ge₀.₂₅ is compressed by 0.9%. The alloy is quasi-random, with nearly its mean composition in each plane, and its band edges are those of a small cell that was chosen to match larger random ones'. It was built from the ideal lattices, and r²SCAN relaxed its atoms and, with the alloy ordered, its period.", "method": "Plane-wave PAW DFT in our DFT code, with waves that fade out about a cutoff of 510 eV and end at 561, the one k-point (¼, ¼, ¼) and 0.01 eV of Gaussian smearing. The meta-GGA r²SCAN and the screened hybrid HSE06 each relaxed all the atoms, at a fixed lattice. The learned potential PET-MAD, which knows no charge, relaxed 46 starts near this site and proposed 10 forms. Rough neutral single points, and then the relaxed states' orbitals, suggested which charges could be stable with the Fermi level between about -0.3 and 1.1 eV on HSE06's scale below. No charge past ±4 was tried, nor past ±2 in a cell that differs from the clean one only by an O atom or an added H. r²SCAN relaxed the likeliest forms, and some that were built by rule, with the charge +1, 0 or −1. In each charge that it held, it also relaxed any new form among the lowest two that another learned potential found from those forms and 32 or more distortions. That search had two rounds, whose starts and forms are counted together, repeats included. The second had more and other distortions, and handed up to twice as many forms to r²SCAN. HSE06 relaxed the lowest of them and further starts, with the charge 0 or −1. Each charge's lowest state was then solved again, in every functional, with a free spin and a search for lower electronic states. A charge counts only if it stays at the defect. Its periodic images are removed by this study's own solution of Komsa and Pasquarello's model, with a Gaussian charge and a fitted dipole between layers of calculated permittivity, lined up at the far atoms. As a check, HSE06 relaxed each state again in a cell of twice the area, without that search. A layer's band edges are calculated apart, in the same functional on a k-mesh, and lined up by the potential at its inner atoms. They are the bulk material's, and lack a thin layer's confinement, though a monolayer's are those of the lone sheet. A crystal's have r²SCAN's shift from spin–orbit coupling, which nothing else has, and a glass's lie in the tails of its bands. No energy has vibrations or temperature.", "known_errors": "Against 10 measured levels of dangling bonds at Si and SiC under SiO₂, HSE06 was 0.58 eV off on average (28% of the gap). That failed our check, as it did no better between like cases than predicting no change. On Si its +1/0 levels were on average 0.31 eV too low (28%), and its 0/−1 levels 0.13 eV too high (12%). On SiC those of a C adatom over a second-layer C, which may not be the measured centre, were 2.01 eV too high (62%). Against 46 measured levels of main-group defects in bulk crystals, placed in the middle of such stacks' channels, HSE06 gave a value for 43, and was 0.13 eV off on average (7% of the gap). That missed our marks, but beat predicting no change between like cases. Against 24 measured levels of transition metals placed likewise, HSE06 was 0.18 eV off on average (13% of the gap). That passed our check. Against 7 measured valence offsets of heterojunctions, HSE06 was 0.12 eV off on average (23% of their size). That missed our marks, but beat predicting no change between like cases. HSE06's isotropic hyperfine couplings were a median of 22% from 9 measured ones. That missed our marks, but beat predicting no change between like cases. This stack's HSE06 barrier for holes from Si₀.₇₅Ge₀.₂₅ into Si, as a mean over its interfaces, is 0.04 eV (21%) over the median of 4 laboratories' measurements. A 4×4 k-mesh moved r²SCAN's formation energies of seven defects by up to 0.03 eV (about 1%) in a stack on Si that is 12 Å wide, and a Si vacancy's by 0.18 eV (about 5%) in one of 11 Å. The search for forms had one round unless the method says two, and it can miss a lower one, above all in a glass. After one round, a harder search put some charge over 0.1 eV lower in r²SCAN in 18 of 70 random defects, by 0.55 eV on average (19% of those formation energies) and up to 1.3. After two, a third round did so in 8 of 50 others, by 0.47 eV on average (23% of those formation energies) and up to 1.0. A state with fewer than two unpaired electrons had our DFT code's light search for lower electronic states, and its standard one lowered none of 180 such states. In 139 defects, VASP's r²SCAN levels on the same structures differed by 0.02 eV on average (0.8% of the first layer's HSE06 gap).", "notes": ["None of the other charges that were tried gave HSE06 a deep level in that range. This cell can't show a shallow level."], "conventions": "Edges, levels and orbitals count from each functional's own valence edge of Si₀.₇₅Ge₀.₂₅, where that layer comes nearest to the defect. A formation energy has the Fermi level there, and exchanges atoms with fcc Al and Si. A solid element has its r²SCAN structure, a dense k-mesh, and no spin unless it's Cr, Mn, Fe, Co or Ni. A hybrid's energy for a metal is a doubtful zero, as the program often warned there of an unstable state, and its search lowered Co and Ni by 0.1 to 0.3 eV an atom. Atoms keep their numbers in the clean stack. The near atoms' places count from the defect's centre, with z across the layers. Each is at its periodic image nearest that, so a bond may cross the cell's edge. An IAO charge is an atom's charge in our DFT code's intrinsic atomic orbitals.", "the_site_in_the_clean_stack_in_HSE06": {"atoms": [{"atom": "Si140", "bonds_angstrom": ["Si 2.354", "Si 2.355", "Si 2.359", "Si 2.362"], "bond_angles_degrees": [108.4, 109.5, 109.5, 109.5, 109.8, 110.1], "iao_charge": 0.0}]}, "band_edges_eV": {"HSE06": {"Si₀.₇₅Ge₀.₂₅": {"valence": 0.0, "conduction": 0.91}, "Si": {"valence": -0.26, "conduction": 0.86}}, "HISS": {"Si₀.₇₅Ge₀.₂₅": {"valence": 0.0, "conduction": 1.17}, "Si": {"valence": -0.28, "conduction": 1.12}}, "TASK": {"Si₀.₇₅Ge₀.₂₅": {"valence": 0.0, "conduction": 0.83}, "Si": {"valence": -0.25, "conduction": 0.75}}, "r²SCAN": {"Si₀.₇₅Ge₀.₂₅": {"valence": 0.0, "conduction": 0.57}, "Si": {"valence": -0.24, "conduction": 0.52}}, "G₀W₀ from HSE06, in the bulk crystal, on HSE06's scale, with no like correction to the defect's levels": {"known_error": "G₀W₀'s edges aren't shown to be better than the hybrids'. It has no vertex terms or vibrations, its gap of Si is 1.41 eV, or 26% over the 1.12 measured at room temperature, and a start from r²SCAN made seven crystals' gaps 6 to 15% narrower.", "Si₀.₇₅Ge₀.₂₅": {"valence": -0.55, "conduction": 0.62}, "Si": {"valence": -0.81, "conduction": 0.6}}}, "lowest held charges as the Fermi level rises through the gap of Si₀.₇₅Ge₀.₂₅": {"HSE06": ["−1"], "HISS": ["−1"], "TASK": ["−1"], "r²SCAN": ["−1"]}, "charge_states": [{"charge": "−1", "formation_energy_eV": {"HSE06": 1.07, "HISS": 1.23, "r²SCAN": 0.85}, "in_HSE06": {"net_spin_moment_mu_B": 0, "atoms": [{"atom": "Al241", "bonds_angstrom": {"Si130": 2.414, "Si150": 2.415, "Si145": 2.419, "Si125": 2.422}, "bond_angles_degrees": [108.1, 109.4, 109.4, 109.6, 109.9, 110.3], "iao_charge": -0.01}], "new_bonds_angstrom": {"Si125–Al241": 2.42, "Si130–Al241": 2.41, "Si145–Al241": 2.42, "Si150–Al241": 2.42}, "largest_move_of_a_host_atom_angstrom": {"within 5 Å": 0.06, "beyond": 0.03}, "included_correction_for_periodic_images_eV": 0.05, "near_atoms_angstrom": {"Al241": [0.0, 0.0, 0.0], "Si130": [0.66, -1.88, -1.36], "Si150": [1.87, 0.61, 1.4], "Si145": [-1.87, -0.64, 1.39], "Si125": [-0.63, 1.87, -1.4], "Si131": [-1.22, 3.66, -0.01], "Si133": [3.67, 1.19, 0.01], "Si116": [1.2, 2.42, -2.75], "Si156": [1.24, 2.43, 2.74], "Si155": [-2.46, 1.19, 2.74], "Ge120": [-1.19, -2.48, -2.72], "Si152": [2.45, -1.22, 2.74], "Si135": [-3.68, -1.23, 0.02], "Si160": [-1.24, -2.45, 2.74], "Si115": [-2.45, 1.26, -2.73], "Si132": [1.22, -3.69, 0.0], "Si112": [2.44, -1.27, -2.75]}}, "change of HSE06's formation energy in a cell of twice the area, eV": 0.0}], "charges_tried_and_not_held": {"HSE06": {"0": "a hole lay in the stack's own filled states, wholly or in part"}, "r²SCAN": {"+1": "a hole lay in the stack's own filled states, wholly or in part", "0": "a hole lay in the stack's own filled states, wholly or in part"}}, "agreement_of_the_functionals": {"formation_energies_of_one_sign": "1 of 1"}, "run_times": ["r²SCAN relaxation in our DFT code (240 atoms): 38 s on 16 vCPUs (AMD EPYC).", "search of the defect's forms with the learned potential PET-MAD, 2 runs (240 atoms): 178 to 182 s each on 16 vCPUs (AMD EPYC, Intel Xeon).", "r²SCAN single point with a search for lower states in our DFT code (240 atoms): 121 s on 16 vCPUs (AMD EPYC).", "r²SCAN rough single points on the proposed forms in our DFT code, 4 runs (240 atoms): 33 to 133 s each on 16 vCPUs (AMD EPYC 9755, Intel Xeon 6975P-C).", "r²SCAN relaxation in our DFT code, 10 runs (240 atoms): 10 to 15 s each on one H100.", "relaxations with a learned potential, and not DFT, 2 runs (240 atoms): 4 to 10 s each on one shared H100.", "r²SCAN single point with a search for lower states in our DFT code (240 atoms): 12 s on one H100.", "HSE06 relaxation in our DFT code, 2 runs (240 to 480 atoms): 15 to 34 s each on one H200.", "HSE06 single point with a search for lower states in our DFT code (240 atoms): 36 s on one H200.", "HSE06 relaxation in our DFT code, 3 runs (240 to 480 atoms): 18 to 40 s each on one H100.", "HSE06 single point with a search for lower states in our DFT code (240 atoms): 41 s on one H100.", "HISS single point with a search for lower states in our DFT code (240 atoms): 54 s on one H100.", "HISS single point with a search for lower states in our DFT code (240 atoms): 59 s on one H200.", "TASK single point with a search for lower states in our DFT code (240 atoms): 12 s on one H100.", "TASK single point with a search for lower states in our DFT code (240 atoms): 140 s on 16 vCPUs (AMD EPYC)."]}